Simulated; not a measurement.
{"formula": "C6H6Cl2FeN2S2", "space_group": "C2/c", "property": "surface energy and band edges", "of": {"face": "(2 0 1)", "termination": "H, with H at 0.44 Å, C at 0.91 Å, C (out of CCl) at 1.14 Å, Cl (out of CCl) at 1.50 Å, H at 2.11 Å, S at 2.32 Å, N at 2.40 Å and FeC2 at 3.13 Å beneath it as cut"}, "method": {"name": "r²SCAN+rVV10 on a slab, with HSE06 for the band edges that are marked so", "program": "dft", "known_error": "Magnets with a gap are untested, and on ten faces of other crystals ionisation energies were on average 0.8 eV too low in r²SCAN and 0.4 eV off in HSE06, and up to 1.7 and 1.1 too low."}, "notes": ["The slab was started in the crystal's magnetic order, and no other was tried at the face.", "The band edges are the crystal's own, and leave out the face's states in the gap.", "Layers, chains or molecules can stay where the learned potential left them, with forces under the limit, so the outer atoms' moves are unsure.", "The moments are sizes, for each element's outermost atoms, however deep those lie. Each is within a sphere whose radius is about 0.4 of its atom's shortest bond, so a change in that bond at the face changes the value by that alone.", "The cut isn't flat, but goes round some atoms.", "The cut breaks no bond between nearest neighbours.", "The slab's atoms weren't shaken in DFT, so any distortion that orders the orbitals at the face may have been missed. In our tests with a U on six faces whose ions have a choice of orbitals, shaking lowered two surface energies, by 12 and 23%.", "The slab is bare and stoichiometric. A learned potential (PET-OMat) chose its cut and starting positions, from which r²SCAN+rVV10 relaxed it, with its middle held. A reconstruction may have been missed.", "The remaining notes are on the crystal's structure and ground state.", "Without a U, the gap in r²SCAN+rVV10 of a compound with moments on an open d shell can be several times too narrow.", "r²SCAN+rVV10 can choose the wrong magnetic order, or give one to a crystal that really has none."], "values": {"surface_energy_J_per_m2": 0.17, "ionisation_energy_eV": 3.7, "electron_affinity_eV": 2.63, "ionisation_energy_hse06_eV": 4.95, "electron_affinity_hse06_eV": 1.95, "gap_at_face_eV": 0.92, "filled_surface_states_above_valence_top_eV": 0.15, "tensile_surface_stress_averaged_over_directions_N_per_m": 0.0, "outer_atoms_move_out_from_slab_middle_A": {"H": 0.06}, "moment_within_spheres_of_topmost_atoms_μB": {"Fe": 3.44}, "their_moment_within_spheres_in_the_crystal_μB": {"Fe": 3.44}}, "structure": {"cell": {"a": 17.632, "b": 3.615, "c": 14.731, "beta": 95.48}, "sites": [["Fe", "4e", 0, 0.0394, 0.25], ["C", "8f", 0.0854, 0.1281, 0.0789], ["C", "8f", 0.1652, 0.0657, 0.6942], ["C", "8f", 0.2143, 0.0572, 0.6283], ["N", "8f", 0.092, 0.0394, 0.1659], ["H", "8f", 0.0331, 0.2259, 0.0428], ["H", "8f", 0.1788, 0.1486, 0.7643], ["H", "8f", 0.2257, 0.376, 0.3662], ["S", "8f", 0.1674, 0.0855, 0.0275], ["Cl", "8f", 0.064, 0.4632, 0.8468]], "relaxed_in": "r²SCAN+rVV10", "starting_structure": "a measured one from the Crystallography Open Database", "slab": {"atoms": 228, "thickness_A": 21.7, "surface_cell": {"a": 7.23, "b": 17.97, "gamma": 95.8}}}, "ground_state": {"method": "r²SCAN+rVV10", "program": "dft", "energy_above_hull_meV_per_atom": 281, "magnetic_order": "antiferromagnetic"}, "notes_on_the_results": {"notes": ["The remaining notes are on the crystal's structure and ground state.", "Its volume ends 5% smaller than in the measured structure from which it began. The calculation leaves out thermal and zero-point expansion."]}, "run_times": {"this_property": ["The learned potential PET-OMat, first guess at the structure, which DFT may not use (76 atoms): 30 s on 4 vCPUs (AMD EPYC).", "The learned potential PET-OMat, screening and relaxations of candidate slabs, 6 runs: from 8 s (at most 96 atoms) to 31 min (at most 200 atoms, 7 faces) on 16 vCPUs, summing to 50 min.", "r²SCAN+rVV10 relaxation in a fixed cell, 6 runs (spin-polarised, cell with vacuum): from 1.7 min (76 atoms, 6 k-points, 8 steps) to 6.1 min (152 atoms, 6 k-points, 7 steps) on 16 vCPUs (AMD EPYC), summing to 23 min.", "r²SCAN+rVV10 single point, 14 runs (spin-polarised): from 29 s (76 atoms, 18 k-points) to 6.1 min (228 atoms, 8 k-points, cell with vacuum) on 16 vCPUs (AMD EPYC), summing to 31 min.", "r²SCAN+rVV10 single point with band energies, 4 runs (spin-polarised): from 31 s (76 atoms, 8 k-points, bands at 1 k-point) to 11 min (228 atoms, 8 k-points, bands at 17 k-points, cell with vacuum) on 16 vCPUs (AMD EPYC), summing to 23 min.", "HSE06 single point with band energies (76 atoms, 9 k-points, bands at 1 k-point, spin-polarised): 3.6 min on 32 vCPUs (AMD EPYC).", "HSE06 single point, 3 runs (spin-polarised, cell with vacuum): from 7.8 min (76 atoms, 6 k-points) to 27 min (152 atoms, 3 k-points) on 16 vCPUs (AMD EPYC), summing to 50 min.", "Together these used 49 vCPU-hours.", "These runs were for 3 cuts of its faces together."]}}